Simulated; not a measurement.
{"property": "hyperfine couplings of a paramagnetic defect, as ESR and ENDOR would see them", "host": "α-quartz SiO₂", "formula": "SiO2", "defect": "As on a site of Si next to As on a site of Si", "symbol": "As_Si–As_Si", "charge": 1, "spin_S": "1/2", "method": "Every coupling is calculated by DFT, and not measured, in the plane-wave PAW program VASP 6.6.1 (a patched build), with the tensors as in Szász, Hornos, Marsman and Gali (Phys. Rev. B 88, 075202). Each is under its method's name: the screened hybrid HSE06; DD-PBE0, an unscreened hybrid with a share of 1/ε∞ = 0.417 of exact exchange (with ε∞ from r²SCAN in our DFT code); the meta-GGA r²SCAN; or the GGA PBEsol. With less exact exchange a trapped carrier tends to spread further. The cell has 144 sites, on r²SCAN's lattice from our DFT code, with the Γ point alone, a cutoff of 400 eV and the PAW files As_GW, O and Si_GW. The starting structure and the spin came from an earlier search over sites, shapes and spins, in r²SCAN and HSE06 in our DFT code. HSE06 relaxed it at that spin, aiming at forces under 0.05 eV/Å. Each method was then made self-consistent at that one structure and spin, from HSE06's orbitals. The contact term includes VASP's perturbative term for the core's polarisation at O, which VASP finds with a GGA's potential in every method. It leaves out the frozen core's polarisation at As and Si. The calculation is scalar-relativistic, with no spin–orbit coupling, and so has no g shift and no orbital term. It has no vibrations either. Nuclear spins, moments and abundances are from EasySpin's table, after Stone (IAEA INDC(NDS)-0658 and 0650).", "lab_check": "For nuclei other than transition-metal guests' own, the method passed its check against 73 measured couplings of 45 centres: HSE06's median error in a coupling's size was 7%, with 65 within 30%. DD-PBE0's was 7%, r²SCAN's 10% and PBEsol's 19%. HSE06's median error in 16 measured quadrupole couplings' sizes was 8%, and 58 of 71 centres had the point group of their source's model. Signs weren't checked, and many of the measured values were read from abstracts or from others' tables. Another 8 measured centres have no finished calculation.", "known_error": "In tests in HSE06 on a few centres, the largest coupling of the atom with the most spin changed by up to 7% in a cell twice as large (5 centres, in SiC, AlN, Si₃N₄ and HfO₂), by up to 3% with a higher cutoff and finer grids (9 centres), and by under 1% when relaxed further (10). In the first two of those tests, weaker couplings changed by up to 11% and 6%. All of those were at the Γ point. For five more centres in smaller cells of InGaZnO₄, In₂O₃ and ZnO, three of them at a mean-value point, the higher cutoff and finer grids changed none by over 4%. In narrower gaps the spin reaches further, and the errors are larger: for Se⁺ in Si, in PBEsol, 512 sites on a mesh changed the nearest Si's coupling by about 20%, and a weaker one by over a factor of two. Each PAW file was tested on a few small radicals or free ions, against all-electron X2C in PySCF in the same functional, with the coupling's operator by our own code. Each isotope below has VASP's error in a for the worst test with s-like spin, and for the worst with pure p or d spin, whose a comes from polarisation alone, where there was such a test. Those errors are percentages of the all-electron HSE06 value, and a positive one lies on the side away from zero. With p or d spin, much of r²SCAN's and PBEsol's difference from HSE06 in a is this error in the core's treatment, so b and the atoms' spins compare the functionals more fairly. The field gradients weren't tested in that way. Quadrupole couplings of B, Zn, Ga, Ge and In may be somewhat off. Searching 61 defects again, with three times the random moves, found a lower state at 7 of their 183 stable charges (4%).", "definitions": "Couplings are for H = S·A·I, with the state's whole spin S, and include the sign of the isotope's magnetic moment. The isotropic part a is the contact term. The axial part b is half of the dipolar principal value of largest size, so an axial tensor has a + 2b along its axis and a − b across it. At g = 2, 28.0 MHz splits a line by 1 mT. Vzz is the electric field gradient's principal value of largest size, and η is |Vxx − Vyy|/|Vzz|. In the methods other than HSE06, b and Vzz are from the principal values whose axes lie nearest to HSE06's. An atom's spin is the net spin, in electrons, of all the space that is nearer to it than to any other atom, so a vacancy's is shared among its neighbours. The parts by angular momentum are those within its PAW sphere, which misses much of a diffuse orbital and can take in some of a neighbour's. Places are in Å from the defect's middle. They and the axes are in the Cartesian frame of the primitive cell below. A small v is a vacancy.", "notes": ["In the search this charge was never the lowest, at any Fermi level in the gap, so it would be seen only out of equilibrium, as after light or irradiation."], "structure_in_HSE06": {"in_words": "One As lies on a 4-fold site of Si, with 4 O at 1.71 to 2.00 Å. One As lies on a 4-fold site of Si, with 4 O at 1.68 Å. Those two atoms are 3.15 Å apart.", "atoms_as_element_x_y_z_spin": ["As 0.59 -1.06 -1.01 0.38", "As -0.59 1.06 1.01 0.00", "O -1.45 0.82 2.43 0.01", "O -0.91 -0.29 0.07 0.26", "O -0.98 2.50 0.26 0.00", "O 1.02 1.25 1.44 0.00", "O -0.40 -2.34 -1.55 0.03", "O 1.57 -1.78 0.21 0.05", "O 1.72 -0.77 -2.35 0.22"]}, "spin_on_all_atoms_by_element": {"HSE06": {"As": 0.38, "O": 0.61, "Si": 0.01}, "DD-PBE0": {"As": 0.39, "O": 0.6, "Si": 0.01}, "r²SCAN": {"As": 0.37, "O": 0.61, "Si": 0.01}, "PBEsol": {"As": 0.36, "O": 0.63, "Si": 0.02}}, "isotopes": {"⁷⁵As": {"I": "3/2", "γ/2π_MHz/T": 7.315, "Q_barn": 0.314, "natural_abundance_percent": 100.0, "tests_on_radicals": {"with s-like spin": {"all_electron_a_in_HSE06_MHz": 1127, "VASP's_error_percent": {"HSE06": 2, "r²SCAN": -3, "PBEsol": 3}}, "with pure p spin": {"all_electron_a_in_HSE06_MHz": -25.0, "VASP's_error_percent": {"HSE06": 43, "r²SCAN": 218, "PBEsol": -30}}, "VASP's_error_in_b_in_HSE06_percent": 1}}, "¹⁷O": {"I": "5/2", "γ/2π_MHz/T": -5.774, "Q_barn": -0.0256, "natural_abundance_percent": 0.038, "tests_on_radicals": {"with s-like spin": {"all_electron_a_in_HSE06_MHz": -275, "VASP's_error_percent": {"HSE06": 3, "r²SCAN": 15, "PBEsol": 6}}, "with pure p spin": {"all_electron_a_in_HSE06_MHz": -58.8, "VASP's_error_percent": {"HSE06": 5, "r²SCAN": 69, "PBEsol": 19}}, "VASP's_error_in_b_in_HSE06_percent": 2}}, "²⁹Si": {"I": "1/2", "γ/2π_MHz/T": -8.465, "natural_abundance_percent": 4.6832, "tests_on_radicals": {"with s-like spin": {"all_electron_a_in_HSE06_MHz": -416, "VASP's_error_percent": {"HSE06": 1, "r²SCAN": -5, "PBEsol": 2}}, "with pure p spin": {"all_electron_a_in_HSE06_MHz": -145, "VASP's_error_percent": {"HSE06": 3, "r²SCAN": -15, "PBEsol": 8}}, "VASP's_error_in_b_in_HSE06_percent": -1}}}, "about_the_shells": "No symmetry was imposed on the runs. The approximate point group has those of the crystal's operations that keep the nearby atoms within 0.07 Å (0.2 Å in a flexible network, if its bonds match), and the main spins and their couplings within 15%, in HSE06 or on a mesh if one was run. Spins and tensors are averaged over it, since the supercell and its k-point often have less symmetry than the defect. Where they split like nuclei by more than that, the group found is too low. A shell is the nuclei of one element that lie about as far from the defect's middle and whose principal values match within about 5% of the largest, by symmetry or by chance. Its values are their mean, and its place, neighbours and axis are those of one of them. Only the defect's own atoms, those with the most spin and the most strongly coupled are given, and none that lies nearly as close to the defect's image in the next cell. The values are for one frozen structure, whose spin can be gathered on fewer atoms than ESR finds. A real centre that hops or tunnels between like distortions shows their average, and one on another of the host's sites may differ.", "approximate_point_group": "C1", "shells": [{"nucleus": "⁷⁵As", "count": 1, "role": "the defect's own and the one with the most spin in HSE06", "place_Å": "0.59 -1.06 -1.01", "neighbours": "4 O at 1.71 to 2.00 Å", "spin_on_each_atom": {"HSE06": 0.378, "DD-PBE0": 0.389, "r²SCAN": 0.37, "PBEsol": 0.35}, "spin_in_its_sphere_in_HSE06": {"s": 0.177, "p": 0.095, "d": 0.008}, "isotropic_a_MHz": {"HSE06": 4357, "DD-PBE0": 4479, "r²SCAN": 4234, "PBEsol": 4104}, "axial_b_MHz": {"HSE06": 90.6, "DD-PBE0": 102, "r²SCAN": 86.0, "PBEsol": 71.2}, "principal_values_in_HSE06_MHz": [4538, 4285, 4247], "axis_of_b_in_HSE06": "-0.21 0.97 0.12", "quadrupole_coupling_eQVzz/h_MHz": {"HSE06": -100, "DD-PBE0": -109, "r²SCAN": -98.7, "PBEsol": -83.2}, "η_in_HSE06": 0.17}, {"nucleus": "⁷⁵As", "count": 1, "role": "the defect's own", "place_Å": "-0.59 1.06 1.01", "from_the_nearest_atom_with_the_most_spin_Å": 3.15, "neighbours": "4 O at 1.68 Å", "spin_on_each_atom": {"HSE06": 0.002, "DD-PBE0": -0.001, "r²SCAN": 0.003, "PBEsol": 0.007}, "spin_in_its_sphere_in_HSE06": {"s": -0.001, "p": -0.002, "d": 0.002}, "isotropic_a_MHz": {"HSE06": -13.7, "DD-PBE0": -29.8, "r²SCAN": -7.07, "PBEsol": 16.1}, "axial_b_MHz": {"HSE06": 4.35, "DD-PBE0": 4.27, "r²SCAN": 4.57, "PBEsol": 4.44}, "principal_values_in_HSE06_MHz": [-20.4, -15.7, -5.01], "axis_of_b_in_HSE06": "0.88 0.46 0.16", "quadrupole_coupling_eQVzz/h_MHz": {"HSE06": -33.9, "DD-PBE0": -37.1, "r²SCAN": -30.4, "PBEsol": -28.7}, "η_in_HSE06": 0.24}, {"nucleus": "¹⁷O", "count": 1, "place_Å": "-0.91 -0.29 0.07", "from_the_nearest_atom_with_the_most_spin_Å": 2.0, "neighbours": "2 As at 1.68 to 2.00 Å", "spin_on_each_atom": {"HSE06": 0.256, "DD-PBE0": 0.259, "r²SCAN": 0.257, "PBEsol": 0.251}, "spin_in_its_sphere_in_HSE06": {"s": 0.018, "p": 0.211}, "isotropic_a_MHz": {"HSE06": -147, "DD-PBE0": -160, "r²SCAN": -155, "PBEsol": -131}, "core's_part_of_a_in_HSE06_MHz": 35.0, "axial_b_MHz": {"HSE06": -42.6, "DD-PBE0": -43.7, "r²SCAN": -42.8, "PBEsol": -39.7}, "principal_values_in_HSE06_MHz": [-232, -105, -104], "axis_of_b_in_HSE06": "0.84 0.03 -0.53", "quadrupole_coupling_eQVzz/h_MHz": {"HSE06": -8.39, "DD-PBE0": -8.61, "r²SCAN": -8.09, "PBEsol": -7.92}, "η_in_HSE06": 0.81}, {"nucleus": "¹⁷O", "count": 1, "place_Å": "1.72 -0.77 -2.35", "from_the_nearest_atom_with_the_most_spin_Å": 1.78, "neighbours": "1 Si at 1.65 Å and 1 As at 1.78 Å", "spin_on_each_atom": {"HSE06": 0.225, "DD-PBE0": 0.228, "r²SCAN": 0.225, "PBEsol": 0.218}, "spin_in_its_sphere_in_HSE06": {"s": 0.008, "p": 0.195}, "isotropic_a_MHz": {"HSE06": -61.9, "DD-PBE0": -68.2, "r²SCAN": -74.6, "PBEsol": -55.0}, "core's_part_of_a_in_HSE06_MHz": 33.6, "axial_b_MHz": {"HSE06": -41.0, "DD-PBE0": -42.1, "r²SCAN": -41.2, "PBEsol": -38.0}, "principal_values_in_HSE06_MHz": [-144, -21.1, -20.6], "axis_of_b_in_HSE06": "-0.67 0.28 0.69", "quadrupole_coupling_eQVzz/h_MHz": {"HSE06": -6.5, "DD-PBE0": -6.73, "r²SCAN": -6.25, "PBEsol": -6.01}, "η_in_HSE06": 0.77}, {"nucleus": "¹⁷O", "count": 1, "place_Å": "1.57 -1.78 0.21", "from_the_nearest_atom_with_the_most_spin_Å": 1.72, "neighbours": "1 Si at 1.64 Å and 1 As at 1.72 Å", "spin_on_each_atom": {"HSE06": 0.049, "DD-PBE0": 0.046, "r²SCAN": 0.048, "PBEsol": 0.053}, "spin_in_its_sphere_in_HSE06": {"s": 0.009, "p": 0.035}, "isotropic_a_MHz": {"HSE06": -79.9, "DD-PBE0": -78.2, "r²SCAN": -83.3, "PBEsol": -83.9}, "core's_part_of_a_in_HSE06_MHz": 4.51, "axial_b_MHz": {"HSE06": -8.31, "DD-PBE0": -8.17, "r²SCAN": -8.39, "PBEsol": -8.43}, "principal_values_in_HSE06_MHz": [-96.5, -71.9, -71.2], "axis_of_b_in_HSE06": "-0.56 0.68 -0.47", "quadrupole_coupling_eQVzz/h_MHz": {"HSE06": -8.23, "DD-PBE0": -8.42, "r²SCAN": -8.0, "PBEsol": -7.78}, "η_in_HSE06": 0.25}, {"nucleus": "¹⁷O", "count": 1, "place_Å": "-0.40 -2.34 -1.55", "from_the_nearest_atom_with_the_most_spin_Å": 1.71, "neighbours": "1 Si at 1.64 Å and 1 As at 1.71 Å", "spin_on_each_atom": {"HSE06": 0.034, "DD-PBE0": 0.031, "r²SCAN": 0.034, "PBEsol": 0.041}, "spin_in_its_sphere_in_HSE06": {"s": 0.004, "p": 0.028}, "isotropic_a_MHz": {"HSE06": -36.0, "DD-PBE0": -34.0, "r²SCAN": -37.4, "PBEsol": -40.2}, "core's_part_of_a_in_HSE06_MHz": 4.13, "axial_b_MHz": {"HSE06": -6.93, "DD-PBE0": -6.62, "r²SCAN": -6.98, "PBEsol": -7.37}, "principal_values_in_HSE06_MHz": [-49.9, -29.2, -28.9], "axis_of_b_in_HSE06": "0.24 0.97 0.05", "quadrupole_coupling_eQVzz/h_MHz": {"HSE06": -8.28, "DD-PBE0": -8.49, "r²SCAN": -8.04, "PBEsol": -7.79}, "η_in_HSE06": 0.2}, {"nucleus": "²⁹Si", "count": 1, "place_Å": "2.03 -3.22 0.84", "from_the_nearest_atom_with_the_most_spin_Å": 3.19, "neighbours": "4 O at 1.61 to 1.64 Å", "spin_on_each_atom": {"HSE06": 0.008, "DD-PBE0": 0.008, "r²SCAN": 0.008, "PBEsol": 0.009}, "spin_in_its_sphere_in_HSE06": {"s": 0.003, "p": 0.005, "d": 0.002}, "isotropic_a_MHz": {"HSE06": -29.6, "DD-PBE0": -27.7, "r²SCAN": -31.1, "PBEsol": -33.6}, "axial_b_MHz": {"HSE06": -2.17, "DD-PBE0": -2.13, "r²SCAN": -2.16, "PBEsol": -2.21}, "principal_values_in_HSE06_MHz": [-34.0, -27.5, -27.5], "axis_of_b_in_HSE06": "-0.20 0.90 -0.39"}, {"nucleus": "¹⁷O", "count": 1, "place_Å": "-1.45 0.82 2.43", "from_the_nearest_atom_with_the_most_spin_Å": 4.41, "neighbours": "1 Si at 1.66 Å and 1 As at 1.68 Å", "spin_on_each_atom": {"HSE06": 0.014, "DD-PBE0": 0.012, "r²SCAN": 0.016, "PBEsol": 0.019}, "spin_in_its_sphere_in_HSE06": {"s": 0.001, "p": 0.012}, "isotropic_a_MHz": {"HSE06": -6.61, "DD-PBE0": -5.67, "r²SCAN": -8.65, "PBEsol": -9.17}, "core's_part_of_a_in_HSE06_MHz": 2.0, "axial_b_MHz": {"HSE06": -2.72, "DD-PBE0": -2.43, "r²SCAN": -3.1, "PBEsol": -3.28}, "principal_values_in_HSE06_MHz": [-12.1, -3.96, -3.82], "axis_of_b_in_HSE06": "-0.03 0.33 0.94", "quadrupole_coupling_eQVzz/h_MHz": {"HSE06": -8.41, "DD-PBE0": -8.59, "r²SCAN": -8.16, "PBEsol": -7.97}, "η_in_HSE06": 0.43}], "agreement_between_methods": {"about": "Each is against HSE06. The overlap is 1 − Σ|s − s′|/Σ(|s| + |s′|) over all atoms, and is 1 where their spins are the same. The counts and the mean are over the shells above that have a principal value of 5 MHz or more in HSE06, and the mean is of the changes' sizes, in the principal value whose axis lies nearest to that of HSE06's largest.", "DD-PBE0": {"overlap_of_the_atoms'_spins": 0.98, "shells_with_the_same_sign_of_a": "8 of 8", "same_strongest_shell": true, "mean_change_in_the_largest_principal_value_percent": 15}, "r²SCAN": {"overlap_of_the_atoms'_spins": 0.99, "shells_with_the_same_sign_of_a": "8 of 8", "same_strongest_shell": true, "mean_change_in_the_largest_principal_value_percent": 10}, "PBEsol": {"overlap_of_the_atoms'_spins": 0.96, "shells_with_the_same_sign_of_a": "7 of 8", "same_strongest_shell": true, "mean_change_in_the_largest_principal_value_percent": 29}}, "host_crystal": {"space_group": "P3_221", "primitive_cell_Å": ["4.9192 0.0000 0.0000", "-2.4596 4.2602 0.0000", "0.0000 0.0000 5.4160"], "supercell_matrix": [[-2, 1, 0], [-2, -3, 0], [2, 1, 2]], "nearest_image_Å": 13}, "run_times": ["a rough start in PBEsol or PBEsol+U, an HSE06 relaxation, and the couplings in HSE06 and then in the three other methods, in VASP (144 atoms): 5,493 s on 16 vCPUs (AMD EPYC)."]}